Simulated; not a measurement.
{"formula": "Au2PdSn", "space_group": "F-43m", "property": "orbital make-up of the electronic states", "method": {"name": "r²SCAN, with Löwdin's projections of the states", "program": "our DFT code", "known_error": "In our tests on 61 crystals, our DFT code and VASP agreed within 0.05 eV on a centre and 1 point on a share nine times in ten, but another choice of orbitals often changes a share by 10 to 60% of itself, and typically moves a centre by 0.1 eV, or by 0.3 for an early metal's d and 0.7 for a metal's p."}, "notes": ["Our DFT code projects the states on free atoms' orbitals, made orthogonal by Löwdin's method, and our own script averages over energy, so counts and shares are approximate.", "A shell's centre is the mean energy of the middle 80% of its filled states, over all its element's atoms, and its marks are the means around their 10% and 90% points. Its count includes its share of the bonds, so a formally empty shell has one too.", "Energies are from the Fermi level, and states are counted down to −12 eV, or −17 for Sn 5s and Sn 5p. A shell may have gaps between its marks, so its centre is a mean and needn't be a level. Weight in a distant band can pull a mark far out, and the centre too.", "Densities of states are of both spins, and are converged to about 5%, except beside narrow peaks and in dips. Those at the Fermi level are averaged over about 0.1 eV, so beside a steep edge they take in its tail.", "The rest of the states lies in shells that aren't named, such as most elements' outer s, or in no orbital, as between the atoms. Most metals' empty p shells aren't projected on, so their neighbours' counts and shares take in part of that weight.", "These states are calculated without spin–orbit coupling, which would split Au 5d and Sn 5p."], "values": {"filled_shells": {"Au 5d": {"electrons_per_atom": 9.7, "centre_eV": -4.66, "lower_mark_eV": -6.2, "upper_mark_eV": -2.7}, "Pd 4d": {"electrons_per_atom": 9.4, "centre_eV": -2.71, "lower_mark_eV": -5.0, "upper_mark_eV": -1.4}, "Sn 5s": {"electrons_per_atom": 1.6, "centre_eV": -7.44, "lower_mark_eV": -9.8, "upper_mark_eV": -0.9}, "Sn 5p": {"electrons_per_atom": 2.8, "centre_eV": -4.03, "lower_mark_eV": -6.9, "upper_mark_eV": -0.6}}, "states_at_the_fermi_level_per_eV_per_atom": 0.39, "mean_states_per_eV_per_atom_in_ranges_from_the_fermi_level": {"−1.5 to 0 eV": 0.49, "−0.3 to 0 eV": 0.5, "0 to 0.3 eV": 0.28, "0 to 1.5 eV": 0.25}, "shares_at_the_fermi_level_percent": {"Sn 5p": 25, "Pd 4d": 21, "Sn 5s": 16, "Au 5d": 14, "the rest": 23}, "states_at_the_fermi_level_per_eV_per_atom_of_its_element": {"Au 5d": 0.11, "Pd 4d": 0.33, "Sn 5s": 0.25, "Sn 5p": 0.39}}, "structure": {"cell": {"a": 6.601}, "sites": [["Au", "4a", 0, 0, 0], ["Au", "4c", 0.25, 0.25, 0.25], ["Pd", "4b", 0.5, 0.5, 0.5], ["Sn", "4d", 0.75, 0.75, 0.75]], "relaxed_in": "r²SCAN", "starting_structure": "a calculated one from the Open Quantum Materials Database"}, "ground_state": {"method": "r²SCAN", "program": "our DFT code", "energy_above_hull_meV_per_atom": 103, "magnetic_order": "none"}, "notes_on_the_results": {"notes": ["Within 1.5 eV of the Fermi level the density of states, per eV and atom and averaged over about 0.1 eV, is highest (0.64) at −1.40 eV. Within 1.5 eV of the Fermi level it is lowest (0.16) at +1.20 eV."]}, "run_times": {"this_property": ["Our DFT code, r²SCAN single point with density of states (4 atoms, 9×9×9 k-mesh, 17×17×17 k-mesh for the density of states): 16 s on 4 vCPUs (Intel Xeon)."]}}